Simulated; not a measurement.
{"formula": "NaEuTiNbO6F", "space_group": "Imma", "property": "relaxed structure and formation energy", "method": {"name": "r²SCAN", "program": "dft", "known_error": "On oxides and halides in our tests, it missed measured formation enthalpies by 0.07 eV per atom and volumes by 1% on average. Its competing phases and elements may have used any of our builds. Put on one zero, their energies agreed within 0.13 meV per atom in nine of ten, but about one magnetic run in fifty ended in another state."}, "notes": ["A learned potential took the relaxation's first steps, and DFT finished it. No distortion of lower symmetry was looked for, except any that an order of spins or orbitals brings, so the crystal may be unstable against one.", "The hull is built from a list of measured and predicted phases of these elements, in the same method. Most of those were relaxed by a learned potential and then loosely by DFT, which in a few left the potential's cell as it was.", "In our tests the cohesive energies of 22 transition metals missed by 0.4 eV per atom on average, and a compound carries its elements' errors in proportion.", "A label such as O1 counts that element's sites, in the structure's order.", "r²SCAN puts Eu's filled 4f levels too high, which narrows the gap of a compound of divalent Eu or closes it, and its volume can be 5% too small. It also binds trivalent Eu too weakly, by about 0.6 eV for each Eu atom beyond its usual error, in our test against measurement.", "Beside the open 4f shell of trivalent Ce, Eu or Yb, the gap in r²SCAN usually opens at the 4f levels, and was 4 to 8 times too narrow in our tests on five oxides.", "r²SCAN can choose the wrong magnetic order, or give one to a crystal that really has none."], "caution": "Some of these results are doubtful; see the notes after them.", "values": {"formation_energy_eV_per_atom": -3.144, "energy_above_hull_meV_per_atom": 22, "cohesive_energy_eV_per_atom": 6.08, "band_gap_eV": 0.38, "gap_is_direct": false, "least_direct_gap_eV": 0.45, "density_g_per_cm3": 5.28, "volume_Å3_per_atom": 12.32, "magnetic_order": "ferromagnetic", "kind_of_order_is_decided_in_this_method": false, "net_moment_μB_per_formula_unit": 6.0, "dimensions_of_bonding": 3, "is_polar": false, "nearest_neighbours_Å": {"Ti–O": 1.95, "Nb–O": 1.98, "Na–F": 2.18, "Eu–F": 2.27}, "neighbours": {"Na": "2 F at 2.18 Å (180° apart) and 6 O (2 at 2.58 and 4 at 2.66 Å)", "Eu": "2 F at 2.27 Å and 6 O (4 at 2.48 and 2 at 2.56 Å)", "Ti": "6 O (2 at 1.95 and 4 at 1.96 Å) [TiO₆ octahedron, angles 83 to 97°]", "Nb": "6 O at 1.98 Å [NbO₆ octahedron, angles 84 to 96°]", "O1": "2 Nb at 1.98 Å (140° apart) and 2 Na at 2.58 Å", "O2": "2 Ti at 1.95 Å (132° apart) and 2 Eu at 2.56 Å", "O3": "1 Ti at 1.96 Å, 1 Nb at 1.98 Å (Ti–O–Nb 135°), 1 Eu at 2.48 Å and 1 Na at 2.66 Å", "F": "2 Na at 2.18 Å and 2 Eu at 2.27 Å"}, "shortest_distances_of_other_pairs_Å": {"Na–Na": 3.56, "Eu–Nb": 3.56, "Ti–Ti": 3.56, "Na–Eu": 3.63, "Na–Nb": 3.63, "Eu–Ti": 3.63, "Ti–Nb": 3.63, "Na–Ti": 3.73, "Eu–Eu": 3.73, "Nb–Nb": 3.73}, "lowest_mixture_of_other_formulas": [{"formula": "EuNbO4", "space_group": "C2/c", "share_of_atoms": 0.545, "formation_energy_eV_per_atom": -3.158, "structure_is_from": "the Materials Project"}, {"formula": "TiO2", "space_group": "I4_1/amd", "share_of_atoms": 0.273, "formation_energy_eV_per_atom": -3.326, "structure_is_from": "the Materials Project"}, {"formula": "NaF", "space_group": "Fm-3m", "share_of_atoms": 0.182, "formation_energy_eV_per_atom": -2.951, "structure_is_from": "the Materials Project"}], "energy_above_that_mixture_meV_per_atom": 22}, "structure": {"cell": {"a": 7.116, "b": 7.458, "c": 10.211}, "sites": [["Na", "4c", 0.25, 0.25, 0.25], ["Eu", "4a", 0, 0, 0], ["Ti", "4d", 0.25, 0.25, 0.75], ["Nb", "4b", 0, 0, 0.5], ["O", "4e", 0, 0.25, 0.4336], ["O", "4e", 0, 0.25, 0.8284], ["O", "16j", 0.2058, 0.0585, 0.6226], ["F", "4e", 0, 0.25, 0.1272]], "relaxed_in": "r²SCAN", "before_relaxation": {"source": "a calculated one from the Materials Project", "space_group": "Imma", "cell": {"a": 7.214, "b": 7.557, "c": 10.36}, "sites": [["Na", "4c", 0.25, 0.25, 0.25], ["Eu", "4a", 0, 0, 0], ["Ti", "4d", 0.25, 0.25, 0.75], ["Nb", "4b", 0, 0, 0.5], ["O", "4e", 0, 0.25, 0.4332], ["O", "4e", 0, 0.25, 0.8259], ["O", "16j", 0.2046, 0.0599, 0.6237], ["F", "4e", 0, 0.25, 0.1268]]}}, "notes_on_the_results": {"notes": ["The lowest orders that were compared lie within 1 meV per magnetic atom of each other, so in this method the crystal would order only below about 10 K, if at all, unless other pairs of spins couple more strongly.", "Through its 6 O and 2 F, Na shares edges with 2 Na, 4 Eu, 2 Ti and 4 Nb. Through its 6 O and 2 F, Eu shares edges with 4 Na, 2 Eu, 4 Ti and 2 Nb. Through its 6 O, Ti shares edges with 2 Na and 4 Eu, and corners with 2 Ti (Ti–O–Ti 132°) and 4 Nb. Through its 6 O, Nb shares edges with 4 Na and 2 Eu, and corners with 4 Ti and 2 Nb (Nb–O–Nb 140°).", "The formation energy is relative to bcc Na, distorted bcc Eu (antiferromagnetic in r²SCAN), ω-Ti (lower in r²SCAN than its usual form), bcc Nb, O₂ molecules and F₂ molecules.", "The TiO₂ in the mixture lies 14 meV per atom below its usual form, which is in space group P4_2/mnm (COD 9001681).", "Another structure of this formula, one from the Materials Project in space group P4_322, lies 4 meV per atom below the crystal, which counts as a tie, and has nearly the same volume.", "Its Eu has a moment of about 6 μB, which marks it as trivalent, or nearly so. The real trivalent ion has no moment in its ground state, since its orbital moment, which is left out here, cancels its spin. r²SCAN also puts its one empty majority-spin 4f level at or just above the Fermi level, which closes any real gap or makes it far too narrow.", "The magnetic order is undecided, since the lowest states are too close to rank with confidence.", "The gap depends on the order: in r²SCAN and on the same k-points, another state, with opposed spins and no net moment, has a gap that is 0.08 eV wider.", "The band gap is indirect, from the zone-boundary point k = (0, 0, 1) to Γ. Both edges of the gap belong to the majority spin. The least direct gap within one spin lies at Γ. Here k is in the reciprocal axes of the conventional cell."]}, "run_times": {"relaxation_and_ground_state": ["The learned potential PET-OMat, first guess at the structure, which DFT may not use (22 atoms): 9 s on 4 vCPUs (Intel Xeon).", "r²SCAN single point, 4 runs (22 atoms, spin-polarised): from 28 s (48 k-points, light settings) to 37 s (45 k-points) on 4 vCPUs (Intel Xeon), summing to 2.1 min.", "r²SCAN single point, 14 runs (spin-polarised): from 10 s (22 atoms, 48 k-points, light settings) to 3.1 min (88 atoms, 48 k-points) on 16 vCPUs, summing to 12 min.", "r²SCAN relaxation (22 atoms, 4×4×4 k-mesh, spin-polarised, 6 steps): 12 s on 16 vCPUs (AMD EPYC).", "r²SCAN single point with band energies, 2 runs (22 atoms, 192 k-points, spin-polarised): 31 s (bands at 12 k-points) and 64 s (bands at 95 k-points) on 16 vCPUs (Intel Xeon).", "Together these used 3.9 vCPU-hours."]}}